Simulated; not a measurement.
{"material": "AlN with Mg on 25% of the cation sites and Ta on 12.5% of the cation sites, as a (0001) film at +3% biaxial strain", "series": ["AlN with 2n Mg on cation sites and n Ta on cation sites, in a cell of 48 formula units, as a film at +3% strain: the number n changes", "AlN with 12 Mg on cation sites and 6 Ta on cation sites, in a cell of 48 formula units, as a film: the strain changes"], "method": "Plane-wave PAW DFT in our DFT code, with static nuclei, in a neutral periodic cell of 48 formula units, Al30Mg12Ta6N48. Structures were searched with the learned potential PET-MAD, which also proposed the steps, and relaxed on r²SCAN+rVV10's forces at the k-point (¼, ¼, ¼). Values in r²SCAN, PBEsol and LDA are each relaxed again in that functional, on its own lattice, and HSE06's are single points on the r²SCAN+rVV10 structures. Energies, gaps and charges are taken on four k-points that include Γ, after a search for lower electronic states, which also tries spin in the main method, and in the others if the gap is narrow. A gap is between the last filled and the first empty level there, a defect's included. The smooth cutoff is centred at 570 eV, or 510 eV in HSE06. The film is a bulk cell with no surfaces, whose plane is held at this strain from the same composition's stress-free wurtzite phase (positive is tensile). Its height is free. The cations are in one fixed quasi-random arrangement. Coordinations are Hoppe's effective ones, with their weighted bond lengths. The dopants' and vacancies' sites aren't searched again in the reversed state, so it can differ in energy. Uniform reversal is a climbing elastic band on which the columns of atoms along c are held in step. The atoms are otherwise free. A barrier is its top over the starting state. That top wasn't tested for a second unstable direction, so a lower way may lie beside it. The polarisation is half the charge that a reversal moves along c, by Berry phases. Those phases, and the images' and the reversed state's energies, are at (¼, ¼, ¼). The steepest slope is the field along c at which the band's own path would run downhill throughout. Nothing is relaxed in a field, so it only estimates the intrinsic coercive field. Real films switch by nuclei and moving walls, at lower fields. The free path holds no atoms, and its barrier depends on the cell's size. It was searched with PET-MAD, on which its way between the saddles rests. The other methods have only the saddle that is highest in the main one.", "known_errors": ["The checks against measurements give mean differences, for r²SCAN+rVV10 unless another method is named. Our marks were set beforehand. A value's is in brackets, and changes between compositions or stresses have to be within 50% of their size, with 80% going the right way.", "The polarisation, against the remanent one of AlScN, AlBN, AlYN, AlGdN, GaScN and ZnMgO films: 7% off on 15 values (mark 10%); the changes are 37% off; 6 of 6 go the right way. This met our marks.", "The steepest slope of a uniform reversal's energy against its polarisation, in stress-free cells, against alloy films' coercive fields: 4.0 times as large on 9 values (mark 50%). This missed our marks. In clamped AlScN it's 6 times. Films switch by nuclei and moving walls.", "That slope's relative changes, against those of coercive fields: the changes are 39% off; 12 of 14 go the right way. This met our marks.", "Barriers have no measured values. Other dopants weren't checked, nor the effects of vacancies.", "VASP's r²SCAN+rVV10 differs by 1% on 6 barriers (of 228 meV per formula unit on average).", "In undoped crystals, on 24 barriers (of 409 meV per formula unit on average), the differences from the RPA are 3% for r²SCAN+rVV10, 4% for r²SCAN, 8% for PBEsol, 4% for LDA and 2% for HSE06.", "The free path is searched twice, the second time harder, and the lower sound one is kept. ", "Our DFT code warns that the Berry phases' mesh is coarse, but 2×2×4 k-points changed 7 polarisations by 0.2% at most.", "Another quasi-random arrangement of the dopants changed 12 uniform barriers by 4% on average, and 19 meV per formula unit at most."], "starting_state": {"r²SCAN+rVV10": {"a_A": 3.314, "c_A": 4.868, "c_over_a": 1.469, "mean_u": 0.4025, "least_and_most_buckling_of_a_column_A": [0.28, 0.6], "volume_per_cation_site_A3": 23.15, "by_element": {"Al": {"coordination": 3.8, "bond_A": 1.917, "bader_charge_e": 2.49}, "Ta": {"coordination": 4.0, "bond_A": 1.964, "bader_charge_e": 2.52}, "Mg": {"coordination": 3.9, "bond_A": 2.07, "bader_charge_e": 1.7}, "N": {"coordination": 3.8, "bond_A": 1.953, "bader_charge_e": -2.3}}, "mean_stress_in_the_plane_GPa": 8.1}, "gap_eV": {"r²SCAN+rVV10": 2.05, "HSE06": 2.87}}, "uniform_reversal": {"by the layered hexagonal structure": {"motion": "Each buckled layer flattens, and buckles the other way.", "barrier_meV_per_formula_unit": {"r²SCAN+rVV10": 49.9, "r²SCAN": 60.4, "PBEsol": 29.1, "LDA": 19.2, "HSE06": 55.1}, "polarisation_uC_per_cm2": {"r²SCAN+rVV10": 102.1, "r²SCAN": 103.7, "PBEsol": 97.9, "LDA": 95.8}, "steepest_slope_as_a_field_there_and_back_MV_per_cm": {"r²SCAN+rVV10": [6.6, 5.5], "r²SCAN": [7.7, 6.6], "PBEsol": [4.1, 3.3], "LDA": [3.0, 2.3]}, "reversed_state's_energy_meV_per_formula_unit": {"r²SCAN+rVV10": -1.4, "r²SCAN": -1.1, "PBEsol": -1.5, "LDA": -2.3}, "r²SCAN+rVV10": {"anions'_mean_travel_against_the_cations_A": 0.945, "effective_charge_of_an_anion_over_that_travel_e": -3.13, "images": {"charge_switched_uC_per_cm2": [0.0, 8.3, 18.8, 31.6, 48.2, 70.0, 95.6, 129.3, 152.7, 170.9, 185.1, 195.6, 204.3], "energy_meV_per_formula_unit": [0.0, 4.2, 13.9, 25.0, 35.7, 45.4, 49.3, 43.3, 32.2, 20.8, 10.0, 1.9, -1.4], "largest_force_left_eV_per_A": 0.07}}, "top": {"r²SCAN+rVV10": {"a_A": 3.314, "c_A": 4.333, "c_over_a": 1.307, "mean_u": 0.4936, "least_and_most_buckling_of_a_column_A": [0.01, 0.04], "volume_per_cation_site_A3": 20.61, "by_element": {"Al": {"coordination": 4.2, "bond_A": 1.917, "bader_charge_e": 2.52}, "Ta": {"coordination": 4.5, "bond_A": 1.983, "bader_charge_e": 2.53}, "Mg": {"coordination": 4.5, "bond_A": 2.043, "bader_charge_e": 1.7}, "N": {"coordination": 4.2, "bond_A": 1.952, "bader_charge_e": -2.32}}, "mean_stress_in_the_plane_GPa": -10.8}, "gap_eV": {"r²SCAN+rVV10": 1.06, "HSE06": 1.75}}}}, "lowest_free_path_found": {"search": "PET-MAD relaxed 10 paths, towards 1 reversed state. The one that was kept, by its r²SCAN+rVV10 top, began as the route by the layered hexagonal structure, taken by single columns. It has 16 high summits in PET-MAD, of which r²SCAN+rVV10 refined 2.", "barrier_meV_per_formula_unit": {"r²SCAN+rVV10": 47.1, "r²SCAN": 46.7, "HSE06": 46.4}, "r²SCAN+rVV10": {"barrier_eV_per_cell": 2.26, "barrier_over_the_lowest_uniform_one": 0.94, "columns_at_the_top": {"under a fifth of the way": 7, "on their way": 2, "over four fifths of the way": 15}}, "top": {"r²SCAN+rVV10": {"a_A": 3.314, "c_A": 4.809, "c_over_a": 1.451, "mean_u": 0.5283, "least_and_most_buckling_of_a_column_A": [-0.51, 0.54], "volume_per_cation_site_A3": 22.87, "by_element": {"Al": {"coordination": 3.8, "bond_A": 1.907, "bader_charge_e": 2.5}, "Ta": {"coordination": 4.0, "bond_A": 1.967, "bader_charge_e": 2.53}, "Mg": {"coordination": 4.0, "bond_A": 2.07, "bader_charge_e": 1.7}, "N": {"coordination": 3.8, "bond_A": 1.946, "bader_charge_e": -2.3}}, "mean_stress_in_the_plane_GPa": 4.8}, "gap_eV": {"r²SCAN+rVV10": 2.18, "HSE06": 2.96}}}, "changes": {"from": "AlN with Mg on 25% of the cation sites and Ta on 12.5% of the cation sites, as a (0001) film at 0% biaxial strain", "the barrier to uniform reversal by the layered hexagonal structure, in meV per formula unit": {"r²SCAN+rVV10": -175.9, "r²SCAN": -174.7, "PBEsol": -166.7, "LDA": -170.7, "HSE06": -173.8, "methods_agree_on_the_sign": "yes"}, "the barrier on the lowest free path found, in meV per formula unit": {"r²SCAN+rVV10": -15.7, "r²SCAN": -13.3, "HSE06": -12.6, "methods_agree_on_the_sign": "yes among these, but there is no value in PBEsol and LDA"}, "the polarisation that reverses by the layered hexagonal structure, in μC/cm²": {"r²SCAN+rVV10": -20.2, "r²SCAN": -18.7, "PBEsol": -23.1, "LDA": -26.3, "methods_agree_on_the_sign": "yes"}}, "r²SCAN+rVV10_structure_at_the_top_by_the_layered_hexagonal_structure": {"cell_A": [[9.942, 0.0, 0.0], [0.0, 11.48, 0.0], [0.0, 0.0, 8.665]], "fractional_positions": {"Al": "0.9965 0.0056 0.9637; 0.1669 0.2542 0.9753; 0.9895 0.0018 0.4919; 0.1641 0.2540 0.4791; 0.9960 0.1693 0.7272; 0.1561 0.4194 0.7227; 0.9957 0.6656 0.1961; 0.1676 0.9250 0.2024; 0.9949 0.4987 0.4709; 0.9906 0.6623 0.7595; 0.1637 0.9232 0.7513; 0.3362 0.1650 0.2266; 0.5069 0.4090 0.2282; 0.5078 0.2471 0.4694; 0.3371 0.4901 0.9769; 0.5067 0.7502 0.9696; 0.5021 0.9246 0.2357; 0.5073 0.9190 0.7190; 0.8294 0.2528 0.9663; 0.6646 0.1618 0.2132; 0.6710 0.0027 0.4771; 0.8267 0.2515 0.4891; 0.6721 0.1610 0.7411; 0.8382 0.4184 0.7303; 0.6667 0.4955 0.9608; 0.8306 0.9190 0.2124; 0.6727 0.4935 0.4935; 0.8321 0.7569 0.4866; 0.6762 0.6647 0.7275; 0.8310 0.9186 0.7430", "Ta": "0.9977 0.1644 0.2274; 0.1504 0.7571 0.4761; 0.3338 0.1642 0.7282; 0.3346 0.6647 0.2253; 0.3341 0.6644 0.7294; 0.6741 0.6615 0.2278", "Mg": "0.1640 0.4186 0.2319; 0.0004 0.4938 0.9867; 0.1627 0.7555 0.9772; 0.3398 0.9983 0.9814; 0.5029 0.2522 0.9825; 0.3320 0.0007 0.4698; 0.5065 0.4116 0.7256; 0.3361 0.4855 0.4767; 0.5095 0.7539 0.4830; 0.6645 0.9986 0.9769; 0.8359 0.4152 0.2249; 0.8307 0.7554 0.9696", "N": "0.9992 0.9967 0.2251; 0.1703 0.2427 0.2247; 0.9975 0.1667 0.4750; 0.1555 0.4121 0.4856; 0.9992 0.0045 0.7250; 0.1576 0.2509 0.7225; 0.0002 0.1713 0.9747; 0.1773 0.4122 0.9625; 0.9994 0.5129 0.2398; 0.1632 0.7555 0.2266; 0.9907 0.6706 0.4733; 0.1481 0.9213 0.4725; 0.9980 0.5060 0.7125; 0.1612 0.7541 0.7214; 0.9988 0.6662 0.9747; 0.1563 0.9264 0.9739; 0.3328 0.0003 0.2262; 0.4997 0.2438 0.2310; 0.3298 0.1793 0.4787; 0.5156 0.4097 0.4652; 0.3321 0.9936 0.7216; 0.5064 0.2357 0.7159; 0.3236 0.1716 0.9659; 0.5023 0.4244 0.9822; 0.3452 0.5010 0.2217; 0.5011 0.7537 0.2229; 0.3263 0.6703 0.4735; 0.5099 0.9220 0.4790; 0.3262 0.5012 0.7263; 0.5075 0.7446 0.7260; 0.3407 0.6627 0.9749; 0.5012 0.9037 0.9680; 0.6674 0.9987 0.2312; 0.8293 0.2410 0.2248; 0.6711 0.1659 0.4727; 0.8333 0.4124 0.4839; 0.6713 0.9993 0.7169; 0.8349 0.2484 0.7234; 0.6759 0.1696 0.9742; 0.8250 0.4113 0.9641; 0.6627 0.4993 0.2231; 0.8390 0.7538 0.2297; 0.6784 0.6603 0.4708; 0.8346 0.9181 0.4711; 0.6772 0.5060 0.7244; 0.8336 0.7534 0.7191; 0.6598 0.6610 0.9786; 0.8432 0.9244 0.9765"}}, "notes_on_the_results": {"doubts": ["In PBEsol and LDA no saddle was found near the free path's top, so it has no value there."]}, "run_times": ["one route's r²SCAN+rVV10 relaxations and elastic bands in our DFT code, with starts and steps from PET-MAD (96 atoms): 2,073 s on 8 vCPUs (Intel Xeon).", "a search for paths with PET-MAD, and its r²SCAN+rVV10 saddles in our DFT code, 2 runs (96 atoms): 3,169 to 5,507 s each on 16 vCPUs (AMD EPYC).", "r²SCAN+rVV10 single points in our DFT code, with a search for lower electronic states and Bader charges (96 atoms): 411 s on 8 vCPUs (AMD EPYC).", "the phases, bands and saddle relaxed again in r²SCAN, in our DFT code, with steps from PET-MAD (96 atoms): 599 s on 8 vCPUs (AMD EPYC).", "r²SCAN single points in our DFT code, with a search for lower electronic states (96 atoms): 261 s on 8 vCPUs (Intel Xeon).", "the phases, bands and saddle relaxed again in PBEsol, in our DFT code, with steps from PET-MAD (96 atoms): 516 s on 8 vCPUs (Intel Xeon).", "PBEsol single points in our DFT code, with a search for lower electronic states (96 atoms): 37 s on 8 vCPUs (AMD EPYC 9755).", "the phases, bands and saddle relaxed again in LDA, in our DFT code, with steps from PET-MAD (96 atoms): 660 s on 8 vCPUs (Intel Xeon).", "LDA single points in our DFT code, with a search for lower electronic states (96 atoms): 45 s on 8 vCPUs (Intel Xeon).", "HSE06 single points in our DFT code, with a search for lower electronic states (96 atoms): 58 s on one H100.", "r²SCAN+rVV10 single points in our DFT code, with a search for lower electronic states and Berry phases (96 atoms): 625 s on 8 vCPUs (Intel Xeon).", "r²SCAN single points in our DFT code, with a search for lower electronic states and Berry phases (96 atoms): 447 s on 8 vCPUs (AMD EPYC).", "PBEsol single points in our DFT code, with a search for lower electronic states and Berry phases (96 atoms): 104 s on 8 vCPUs (AMD EPYC 9755).", "LDA single points in our DFT code, with a search for lower electronic states and Berry phases (96 atoms): 157 s on 8 vCPUs (AMD EPYC)."]}